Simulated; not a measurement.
{"material": "amorphous SiO₂/largely crystalline HfO₂ with an oxide layer of Ho, at 3.6×10¹⁴ cations/cm²", "family": "thinner and thicker dipole layers between amorphous silica and largely crystalline hafnia", "design": {"dopant": "Ho", "codopant": null, "share": 50, "cations": 4}, "added_cations_1e14_per_cm2": {"Ho": 3.63}, "method": "Learned potentials made this structure. NEP89 quenched the two films, and PET-MAD relaxed them, and then, with every mass set to 25 u, melted the middle of the stack at 5000 K, held it at 3200 K for 4.5 ps, cooled it to 1400 K in 9 ps and then to 100 K, and relaxed it. r²SCAN in our DFT code at 500 eV (PAW, Γ point, dipole correction) then relaxed it for up to 12 steps, towards 0.12 eV/Å. Atoms tagged 0 stayed where the potentials put them, and those tagged 2 moved as one body. The undoped stacks' and crystalline oxides' values were calculated beforehand in our DFT code, with the same PAW files. A threshold shift is the vacuum step of a blank, which is the same stack with a layer of HfO₂, less this stack's. The learned potential is poor for open 4f shells, so it melted Y in place of Ho, and only the DFT relaxation tells the two apart. There Ho is trivalent, with its 4f electrons held in the core, so their levels are left out of the gap. The blank's layer has as many cations as this one. What HSE06 adds to the blank is taken from a blank with eight. No cell was tested for whether bonds still join the silica to the hafnia.", "check_against_measurements": "At this dose the method failed its check. With La, Al and Y, mean shifts from the blank were 0.165 V off, where predicting no shift gives 0.166, though the three came out in the measured order. From the stack with no layer, which wasn't the check's zero, they were 0.05 V off. The measured values were interpolated or scaled from other doses, and the other elements and quantities are unchecked at this one. No measured shift was compared for Ho.", "limits": "There is no silicon channel, gate metal or fixed charge, and the layer was put at the interface by hand. The potentials have no explicit long-range electrostatics. PET-MAD's energies favour large dipoles more than r²SCAN's do, so it probably exaggerates differences between layers. The slab's free faces can set its gap. The melt's height is fixed by an assumed volume for each oxide, which the added thickness mostly repeats.", "note": "This is one small glass. Its step scatters from glass to glass by 0.6 to 1.2 V, depending on the layer, so only the mean of many is a prediction. A state's shares are as our DFT code divides it among the atoms, and another division would give other shares.", "caution": "Some of these results are doubtful; see the notes after them.", "zero_of_the_shifts": "The blank only adds HfO₂ to HfO₂, which should shift nothing, yet its vacuum step lies 0.21 ± 0.05 V from that of the stack with no layer, for an unknown cause. So the zero of these shifts is unsure by about that much, and those from the blank were mostly more negative than the measured ones. This layer's mean shift is negative from the blank and positive from the stack with no layer, so the calculation doesn't show which way it moves a threshold.", "threshold_shift_of_all_cells_V": {"mean": -0.063, "standard_error": 0.062, "cells": 128, "mean_from_the_stack_with_no_layer": 0.15}, "r2SCAN": {"vacuum_step_hafnia_less_silica_eV": -1.164, "slab_gap_eV": 4.265, "highest_filled_state_shares": {"O": 0.94, "Si": 0.0, "Hf": 0.06, "Ho": 0.0}, "lowest_empty_state_shares": {"O": 0.39, "Si": 0.0, "Hf": 0.61, "Ho": 0.0}, "threshold_shift_V": -0.258, "largest_force_left_eV_per_angstrom": 0.063, "dopants": {"Ho": {"effective_coordination_number": 4.63, "oxygen_bond_angstrom": 2.226, "share_of_its_oxygens_on_Si": 0.75, "share_of_its_oxygens_on_Hf": 0.5}}, "Si_O_Si_bridges": 41, "oxygens_on_one_Si": 14, "O_O_bonds": 0}, "HSE06_on_that_structure": {"vacuum_step_hafnia_less_silica_eV": -1.258, "slab_gap_eV": 5.317}, "structure_from_the_learned_potentials": {"cell_angstrom": [10.5, 10.5, 28.0], "elements": "O Si Si Si O O O Si O O O O O O O Si O O Si Si O O Si O O Si O O Si O Si O Si O Si O O O Si O O O O O Si Si O O O Si O O O O Si O O Si O O O O O Si O Si O Si Si Si O O O O Hf O O O Hf Hf O Hf O Hf Hf O O Hf O O O O Hf O O O O Hf Hf O O O Hf O O Hf O O O O Hf O Hf Hf O O Hf Hf Hf O O O O O O O O O Hf O O Hf Hf Hf Hf O O O O Hf O O O O Ho O Ho O Ho Ho O O O O", "tags": "0001010110010101001110110111000101111000000100001001010101111010110001011212121111122222121211121222222211212221121212112122121111212212112221111111111111", "positions_angstrom": [[7.743, 0.365, 5.624], [9.655, 6.299, 8.242], [7.18, 1.645, 6.499], [8.262, 7.055, 10.95], [1.966, 5.513, 5.826], [2.637, 3.97, 9.727], [10.245, 7.582, 7.457], [2.892, 9.336, 10.26], [2.552, 0.373, 10.743], [6.762, 8.245, 5.429], [7.498, 1.3, 8.077], [10.409, 0.029, 10.751], [8.402, 5.485, 7.592], [7.698, 2.212, 11.615], [0.429, 5.288, 8.164], [1.824, 8.428, 12.874], [3.124, 0.401, 6.85], [3.268, 7.054, 7.588], [7.314, 5.372, 13.521], [2.316, 3.501, 11.231], [10.397, 4.909, 14.048], [9.973, 4.476, 5.872], [5.281, 7.623, 10.772], [4.453, 8.963, 10.288], [5.882, 6.712, 7.417], [1.41, 5.336, 13.639], [9.238, 8.167, 11.57], [7.418, 10.33, 10.156], [1.796, 0.036, 7.72], [5.55, 1.588, 6.299], [4.544, 6.226, 8.175], [8.07, 3.948, 13.889], [3.195, 3.532, 8.266], [9.19, 6.461, 9.77], [4.517, 1.783, 15.751], [0.472, 9.342, 13.075], [2.469, 4.868, 14.743], [1.057, 1.199, 8.614], [6.973, 10.341, 8.626], [4.412, 6.795, 5.29], [4.245, 4.676, 7.792], [9.366, 8.758, 5.438], [4.045, 2.17, 8.375], [3.631, 2.991, 11.932], [7.913, 9.271, 6.018], [8.308, 4.665, 6.195], [7.144, 5.593, 5.391], [2.264, 9.379, 8.766], [5.185, 1.624, 14.331], [2.872, 6.86, 6.01], [5.365, 10.351, 8.268], [4.688, 6.435, 9.786], [7.734, 9.245, 7.667], [2.081, 8.333, 11.248], [6.051, 6.814, 5.805], [1.002, 2.43, 11.023], [7.751, 3.126, 6.169], [9.821, 9.605, 11.979], [1.531, 6.918, 13.382], [5.941, 0.397, 12.238], [7.812, 6.268, 14.798], [1.903, 3.441, 7.254], [7.935, 5.883, 12.071], [0.908, 4.65, 6.732], [1.475, 4.562, 12.163], [7.395, 0.6, 11.597], [0.64, 10.018, 6.749], [0.274, 8.526, 6.258], [4.538, 0.976, 7.417], [1.116, 0.986, 10.253], [1.712, 7.989, 5.62], [8.547, 10.42, 12.535], [3.633, 0.813, 18.673], [2.182, 5.805, 20.889], [10.058, 2.528, 18.534], [10.155, 2.31, 20.682], [0.864, 0.467, 19.073], [2.183, 9.306, 20.892], [4.916, 2.379, 18.645], [4.812, 5.577, 18.551], [8.927, 0.835, 18.302], [10.042, 5.697, 18.55], [0.34, 10.034, 16.66], [3.648, 9.304, 22.289], [6.313, 0.561, 21.187], [7.428, 2.312, 20.89], [4.9, 5.81, 20.705], [6.313, 7.559, 21.188], [5.771, 1.698, 16.857], [4.943, 0.558, 22.662], [3.537, 3.864, 18.709], [7.759, 4.061, 22.706], [10.02, 9.406, 18.477], [6.058, 4.038, 19.084], [0.414, 5.14, 16.739], [7.425, 9.311, 20.892], [0.339, 7.596, 18.929], [3.648, 2.304, 22.289], [8.905, 2.309, 22.27], [10.198, 7.56, 22.637], [7.757, 0.562, 22.705], [10.154, 5.808, 20.682], [3.647, 5.804, 22.287], [4.9, 9.31, 20.706], [5.609, 7.692, 15.126], [4.702, 9.399, 18.61], [2.5, 7.554, 22.706], [10.415, 1.829, 13.87], [2.5, 4.054, 22.705], [4.944, 7.556, 22.662], [1.069, 0.554, 21.17], [5.862, 9.349, 16.965], [9.969, 1.216, 15.627], [1.068, 4.054, 21.167], [0.987, 4.123, 18.975], [2.5, 0.554, 22.71], [9.165, 4.824, 15.682], [8.905, 5.808, 22.27], [2.221, 4.145, 17.111], [5.755, 4.913, 13.488], [10.199, 4.056, 22.638], [8.194, 0.405, 15.519], [10.196, 0.559, 22.638], [4.944, 4.058, 22.664], [5.726, 7.501, 18.855], [4.901, 2.311, 20.706], [6.151, 0.538, 19.095], [2.971, 8.953, 17.868], [2.167, 0.22, 17.39], [3.448, 0.586, 15.892], [2.183, 2.303, 20.892], [6.913, 7.424, 16.675], [1.068, 7.555, 21.168], [8.904, 9.309, 22.27], [7.285, 0.259, 17.252], [7.427, 5.81, 20.89], [8.629, 6.218, 17.163], [8.923, 4.065, 18.833], [7.758, 7.559, 22.704], [6.313, 4.06, 21.188], [10.154, 9.309, 20.682], [3.324, 5.859, 17.169], [5.911, 5.691, 16.862], [8.252, 8.87, 17.654], [5.608, 2.719, 12.624], [6.879, 7.648, 10.371], [5.082, 9.36, 13.73], [9.187, 2.925, 16.413], [4.462, 5.838, 15.153], [9.664, 3.186, 12.542], [3.029, 9.081, 13.662], [5.18, 7.606, 12.359], [3.869, 3.189, 16.228], [1.112, 2.192, 17.002]]}, "structure_after_r2SCAN": {"cell_angstrom": [10.5, 10.5, 28.0], "elements": "O Si Si Si O O O Si O O O O O O O Si O O Si Si O O Si O O Si O O Si O Si O Si O Si O O O Si O O O O O Si Si O O O Si O O O O Si O O Si O O O O O Si O Si O Si Si Si O O O O Hf O O O Hf Hf O Hf O Hf Hf O O Hf O O O O Hf O O O O Hf Hf O O O Hf O O Hf O O O O Hf O Hf Hf O O Hf Hf Hf O O O O O O O O O Hf O O Hf Hf Hf Hf O O O O Hf O O O O Ho O Ho O Ho Ho O O O O", "tags": "0001010110010101001110110111000101111000000100001001010101111010110001011212121111122222121211121222222211212221121212112122121111212212112221111111111111", "positions_angstrom": [[7.743, 0.365, 5.624], [9.655, 6.299, 8.242], [7.18, 1.645, 6.499], [8.221, 7.075, 10.912], [1.966, 5.513, 5.826], [2.624, 3.954, 9.724], [10.245, 7.582, 7.457], [2.875, 9.358, 10.26], [2.521, 0.39, 10.743], [6.762, 8.245, 5.429], [7.498, 1.3, 8.077], [10.372, -0.005, 10.684], [8.402, 5.485, 7.592], [7.617, 2.236, 11.538], [0.429, 5.288, 8.164], [1.768, 8.483, 12.843], [3.124, 0.401, 6.85], [3.268, 7.054, 7.588], [7.155, 5.376, 13.387], [2.239, 3.502, 11.226], [10.178, 4.995, 13.87], [9.973, 4.476, 5.872], [5.271, 7.651, 10.741], [4.432, 8.979, 10.263], [5.882, 6.712, 7.417], [1.206, 5.412, 13.524], [9.159, 8.178, 11.604], [7.439, 10.317, 10.141], [1.796, 0.036, 7.72], [5.55, 1.588, 6.299], [4.544, 6.226, 8.175], [7.892, 3.943, 13.775], [3.195, 3.532, 8.266], [9.196, 6.5, 9.76], [4.418, 1.964, 15.564], [0.433, 9.417, 13.036], [2.213, 4.959, 14.676], [1.057, 1.199, 8.614], [6.973, 10.341, 8.626], [4.412, 6.795, 5.29], [4.245, 4.676, 7.792], [9.366, 8.758, 5.438], [4.045, 2.17, 8.375], [3.525, 2.997, 11.98], [7.913, 9.271, 6.018], [8.308, 4.665, 6.195], [7.144, 5.593, 5.391], [2.264, 9.379, 8.766], [5.129, 1.502, 14.223], [2.872, 6.86, 6.01], [5.365, 10.351, 8.268], [4.676, 6.441, 9.782], [7.734, 9.245, 7.667], [2.058, 8.356, 11.23], [6.051, 6.814, 5.805], [0.934, 2.432, 11.002], [7.751, 3.126, 6.169], [9.768, 9.628, 11.945], [1.389, 6.983, 13.303], [5.898, 0.387, 12.158], [7.629, 6.284, 14.65], [1.903, 3.441, 7.254], [7.844, 5.854, 11.955], [0.908, 4.65, 6.732], [1.369, 4.61, 12.079], [7.357, 0.619, 11.559], [0.64, 10.018, 6.749], [0.274, 8.526, 6.258], [4.538, 0.976, 7.417], [1.08, 0.983, 10.249], [1.712, 7.989, 5.62], [8.522, 10.479, 12.502], [3.507, 0.828, 18.592], [2.037, 5.869, 20.744], [9.922, 2.621, 18.392], [10.01, 2.374, 20.537], [0.727, 0.544, 18.932], [2.038, 9.37, 20.747], [4.808, 2.389, 18.537], [4.633, 5.588, 18.377], [8.794, 0.911, 18.158], [9.914, 5.771, 18.397], [0.212, 10.102, 16.527], [3.504, 9.368, 22.144], [6.168, 0.626, 21.042], [7.283, 2.377, 20.745], [4.755, 5.875, 20.56], [6.168, 7.624, 21.043], [5.629, 1.846, 16.717], [4.798, 0.622, 22.517], [3.413, 3.789, 18.33], [7.614, 4.126, 22.561], [9.867, 9.485, 18.319], [5.888, 4.085, 18.963], [0.226, 5.182, 16.567], [7.28, 9.375, 20.747], [0.19, 7.674, 18.782], [3.503, 2.368, 22.144], [8.76, 2.374, 22.125], [10.053, 7.624, 22.492], [7.612, 0.627, 22.56], [10.009, 5.873, 20.537], [3.502, 5.869, 22.142], [4.755, 9.374, 20.561], [5.44, 7.688, 15.067], [4.562, 9.466, 18.445], [2.355, 7.618, 22.561], [10.289, 1.954, 13.757], [2.356, 4.119, 22.56], [4.799, 7.62, 22.518], [0.924, 0.619, 21.025], [5.698, 9.475, 16.782], [9.852, 1.304, 15.498], [0.924, 4.119, 21.022], [0.858, 4.213, 18.814], [2.355, 0.618, 22.565], [8.973, 4.876, 15.556], [8.76, 5.873, 22.125], [2.068, 4.212, 16.793], [5.601, 4.914, 13.336], [10.054, 4.12, 22.493], [8.075, 0.499, 15.373], [10.051, 0.624, 22.493], [4.799, 4.122, 22.518], [5.588, 7.539, 18.633], [4.756, 2.376, 20.561], [6.04, 0.591, 18.944], [2.857, 9.032, 17.656], [2.031, 0.31, 17.278], [3.238, 0.908, 15.834], [2.038, 2.368, 20.746], [6.72, 7.464, 16.613], [0.923, 7.62, 21.022], [8.759, 9.373, 22.125], [7.154, 0.348, 17.088], [7.282, 5.874, 20.746], [8.454, 6.271, 17.04], [8.793, 4.148, 18.727], [7.614, 7.623, 22.559], [6.168, 4.124, 21.043], [10.009, 9.374, 20.537], [3.15, 5.914, 17.024], [5.748, 5.678, 16.728], [8.091, 8.959, 17.503], [5.53, 2.691, 12.574], [6.857, 7.678, 10.299], [5.032, 9.382, 13.701], [9.026, 2.987, 16.294], [4.329, 5.785, 15.021], [9.516, 3.266, 12.418], [2.986, 9.098, 13.641], [5.202, 7.654, 12.328], [3.861, 3.473, 15.726], [0.958, 2.278, 16.842]]}, "notes_on_the_results": {"known_limit": "Where our DFT code holds a lanthanide's 4f shell in the core, it uses pslibrary's PAW files with an added f projector. That projector was set by agreement with VASP, so a repeat in VASP isn't wholly independent. "}, "run_times": ["melt and quench of 2 cells with the learned potential PET-MAD, 64 runs (154 atoms): 1,901 to 5,498 s each on 4 vCPUs (AMD EPYC, Intel Xeon).", "r²SCAN relaxation in our DFT code, 128 runs (154 atoms): 103 to 530 s each on 16 vCPUs (AMD EPYC, Intel Xeon).", "HSE06 single point in our DFT code, 4 runs (154 atoms): 610 to 1,066 s each on 16 vCPUs (AMD EPYC, Intel Xeon)."]}